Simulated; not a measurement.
{"material": "amorphous Zr₃₇La₃₆Hf₂₇ oxynitride with 10% N", "nominal_atomic_percent": {"Hf": 9.88, "La": 13.17, "N": 6.34, "O": 57.07, "Zr": 13.54}, "how_its_cells_were_made": "The learned potential PET-MAD-S 1.6 cooled 6 melts of about 101 atoms (starting temperature 4300 to 4500 K) at 95 to 290 K/ps, with its pressure corrected to DFT's, to 45% of their starting temperature, and then to 300 K in a few ps. VASP, in r²SCAN+rVV10 without spin, then relaxed each glass's atoms and volume at 0 K. Springs kept the hot anions from pairing. So fast a quench leaves more disorder than a real glass has, and the composition may really crystallise or unmix.", "cell": "Number 4 of 5. One cell's values scatter about the glass's.", "atoms_in_the_cell": {"Hf": 10, "La": 14, "N": 6, "O": 58, "Zr": 13}, "structure": {"method": "A learned potential's quench, last relaxed in r²SCAN+rVV10 by our DFT code.", "cubic_cell_side_angstrom": 11.346, "positions_angstrom": {"Hf": [[0.19, 7.27, 7.77], [10.38, 6.03, 3.21], [7.32, 0.86, 6.78], [3.32, 8.51, 1.9], [8.04, 6.6, 9.16], [3.93, 8.8, 5.59], [5.09, 6.37, 10.75], [0.62, 9.02, 4.85], [7.05, 3.77, 7.85], [8.83, 0.39, 0.71]], "La": [[7.8, 6.72, 5.68], [10.54, 3.86, 7.03], [9.58, 10.06, 8.49], [4.49, 5.91, 7.32], [5.28, 5.96, 3.24], [0.49, 10.33, 1.17], [0.69, 2.29, 3.61], [11.31, 6.99, 11.02], [6.23, 9.81, 0.04], [3.4, 1.36, 0.8], [10.07, 3.48, 11.05], [8.13, 3.36, 3.51], [4.65, 2.63, 5.03], [2.91, 9.33, 9.76]], "N": [[5.73, 2.13, 7.37], [2.4, 10.26, 5.64], [10.4, 7.97, 3.93], [4.36, 9.37, 3.63], [10.6, 1.0, 11.19], [7.68, 6.81, 3.03]], "O": [[4.74, 0.7, 3.44], [4.95, 2.4, 10.53], [7.81, 3.16, 9.78], [2.45, 1.12, 7.98], [1.86, 11.23, 10.83], [1.72, 0.57, 2.31], [11.24, 2.97, 9.08], [2.18, 7.66, 5.43], [7.22, 0.93, 4.73], [5.6, 10.18, 6.06], [5.84, 3.73, 3.44], [1.89, 8.38, 0.44], [6.99, 9.86, 2.22], [4.67, 11.0, 9.09], [8.03, 9.67, 4.55], [9.41, 4.82, 1.87], [9.35, 5.02, 4.75], [6.77, 0.77, 0.33], [2.52, 3.18, 2.23], [3.96, 10.16, 0.92], [9.2, 5.68, 10.61], [0.13, 0.02, 8.16], [0.67, 4.72, 3.64], [3.51, 5.09, 0.24], [6.36, 4.8, 6.25], [0.85, 4.64, 0.03], [7.11, 7.27, 10.88], [3.49, 4.73, 5.33], [0.48, 6.42, 1.85], [0.49, 5.81, 6.27], [6.19, 5.43, 9.09], [7.21, 7.96, 7.81], [3.51, 6.31, 9.44], [8.39, 2.47, 1.19], [2.94, 6.43, 2.98], [8.39, 2.58, 6.96], [0.3, 2.23, 5.94], [9.47, 7.75, 1.14], [0.8, 5.68, 8.95], [5.31, 7.18, 5.33], [5.15, 8.37, 9.86], [8.58, 5.27, 7.7], [0.89, 8.45, 9.17], [2.37, 2.47, 10.33], [9.81, 7.56, 8.75], [4.04, 8.44, 7.56], [9.2, 0.05, 6.49], [2.54, 1.46, 4.89], [8.64, 10.22, 10.81], [1.71, 9.36, 3.03], [9.61, 10.67, 2.31], [3.51, 3.82, 8.28], [4.85, 7.39, 1.18], [0.02, 11.0, 4.7], [11.04, 8.84, 6.62], [9.74, 1.77, 3.71], [7.32, 10.83, 8.26], [6.42, 4.89, 0.67]], "Zr": [[6.1, 10.51, 3.91], [2.03, 5.01, 1.65], [2.33, 4.56, 9.78], [1.28, 0.52, 6.47], [5.75, 9.5, 8.07], [2.93, 11.06, 3.78], [8.06, 6.18, 1.02], [8.71, 8.67, 2.83], [4.18, 1.81, 8.73], [6.71, 2.84, 11.34], [0.78, 1.22, 9.67], [1.93, 5.76, 4.83], [9.36, 11.34, 4.52]]}}, "density": {"method": "The volume that VASP's r²SCAN+rVV10 gave after the learned potential's quench.", "known_error": "It was 4% from the measured density (root mean square) in 45 oxide glasses and dense films.", "g_per_cm3": 6.74}, "thermal_conductivity": {"method": "Calculated by the harmonic theory of Allen and Feldman, in r²SCAN+rVV10 without spin, by our plane-wave PAW DFT code. That relaxed the cell's atoms again at its volume, to 0.003 eV/Å, and found its force constants by perturbation theory, at 500 eV and Γ. They were interpolated to 4×4×4 wavevectors, with the long-ranged forces of the Born charges. A mode's diffusivity sums its couplings to the others by the heat flux, and we gave that sum's delta function a Gaussian's standard deviation of 0.98 meV, which is four spacings of the lower half of the modes. The modes have Bose–Einstein statistics, and the structure is frozen at every temperature. Anharmonicity, the long free paths of sound waves, any electrons' heat and a film's interfaces are left out.", "known_error": "It usually reads low, and it failed its check on films. For about 55 bulk oxide glasses at room temperature, it gave a median 0.8 of the measured value, and 0.65 to 1.1 for eight in ten. About a quarter of those were measured as diffusivities, which we multiplied by our own heat capacities. For 19 oxide and nitride films the median was 0.8 too, but that range was 0.5 to 1.6, and it predicted the changes between one laboratory's films no better than assuming none. In–Zn and In–Ga–Zn oxides read 0.45 to 0.75, and no oxide of Hf or Zr could be checked. Other temperatures are nearly unchecked, and the cold values can be much lower still, as Si₃N₄'s was at 100 K.", "at_300_k_w_per_m_k": 0.783, "along_x_y_and_z_at_300_k_w_per_m_k": [0.784, 0.786, 0.78], "by_temperature_w_per_m_k": {"100 K": 0.412, "150 K": 0.559, "200 K": 0.663, "250 K": 0.734, "300 K": 0.783, "400 K": 0.843, "500 K": 0.875, "600 K": 0.894}}, "dielectric_response": {"method": "Perturbation theory in r²SCAN+rVV10 by our DFT code, on a shifted 2×2×2 mesh, with the ions' part from the harmonic modes at Γ. One soft mode can dominate that part in a cell.", "known_error": "These weren't themselves checked against measurements. In 356 oxide cells both constants were a median 2% above those of a method in VASP, whose static constant erred by about 25% against measured oxides. That one was 1.6 to 1.8 times too high for five of nine films with much La or Zr, and only 0.4 to 0.6 of the four highest measured constants, those of Nb₂O₅, SrTa₂O₆, LaLuO₃ and a bismuth borate.", "electronic_dielectric_constant": 4.62, "static_dielectric_constant": 23.1, "mean_born_charges_e": {"Hf": 4.89, "La": 4.27, "N": -3.23, "O": -2.64, "Zr": 4.89}}, "notes_on_the_results": {"remarks": ["1 of the 6 melts showed Bragg peaks at first, and ended amorphous only when cooled again, faster.", "One melt gave no relaxation. The relaxation stalled."]}, "run_times": ["r²SCAN+rVV10 relaxation, perturbation theory with a field and Allen–Feldman sums in our DFT code (101 atoms): 757 s on 16 vCPUs (AMD EPYC)."]}